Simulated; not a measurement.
{"formula": "Y3InTe6", "space_group": "Cmc2_1", "property": "relaxed structure and formation energy", "method": {"name": "r²SCAN+rVV10", "program": "dft"}, "notes": ["A learned potential took the relaxation's first steps, and DFT finished it. No distortion of lower symmetry was looked for, except any that an order of spins or orbitals brings, so the crystal may be unstable against one.", "The values with spin–orbit coupling rest on a further run, with no atom moved. All the others leave it out.", "The hull is built from a list of measured and predicted phases of these elements, in the same method. Most of those were relaxed by a learned potential and then loosely by DFT, which in a few left the potential's cell as it was.", "In our tests the cohesive energies of 22 transition metals missed by 0.4 eV per atom on average, and a compound carries its elements' errors in proportion.", "A label such as Y1 counts that element's sites, in the structure's order.", "The formation energy is relative to hcp Y (ferromagnetic in r²SCAN+rVV10, unlike the real metal; the moments lower that metal by about 40 meV per Y atom), fcc In and trigonal Te.", "Our list of phases has no other structure of this formula, so none was compared.", "Without spin–orbit coupling, a narrow gap in r²SCAN+rVV10 of a compound of Sb, Te, Hg or Tl can be too wide as well as too narrow.", "With spin–orbit coupling a gap in r²SCAN+rVV10 is usually too narrow, so it needn't be nearer the real one than the gap without."], "caution": "Some of these results are doubtful; see the notes after them.", "values": {"formation_energy_eV_per_atom": -1.319, "energy_above_hull_meV_per_atom": 50, "cohesive_energy_eV_per_atom": 4.39, "band_gap_eV": 0.99, "gap_is_direct": false, "least_direct_gap_eV": 1.21, "density_g_per_cm3": 5.78, "volume_Å3_per_atom": 32.96, "magnetic_order": "none", "formation_energy_with_spin_orbit_eV_per_atom": -1.311, "band_gap_with_spin_orbit_eV": 0.88, "least_direct_gap_with_spin_orbit_eV": 1.07, "dimensions_of_bonding": 3, "is_polar": true, "nearest_neighbours_Å": {"In–Te": 2.76, "Y–Te": 3.04}, "neighbours": {"Y1 and Y2": "7 Te at 3.04 to 3.35 Å", "In": "4 Te (1 at 2.76, 2 at 2.79 and 1 at 2.84 Å) [InTe₄ tetrahedron, angles 95 to 121°]", "Te1 and Te4": "1 In at 2.76 to 2.79 Å and 3 Y at 3.10 to 3.35 Å", "Te2": "1 In at 2.84 Å and 4 Y at 3.27 Å", "Te3": "4 Y at 3.04 to 3.15 Å"}, "lowest_mixture_of_other_formulas": [{"formula": "Y2Te3", "space_group": "Fddd", "share_of_atoms": 0.75, "formation_energy_eV_per_atom": -1.685, "structure_is_from": "the Materials Project"}, {"formula": "In2Te3", "space_group": "Cc", "share_of_atoms": 0.25, "formation_energy_eV_per_atom": -0.42, "structure_is_from": "our own calculations"}], "energy_above_that_mixture_meV_per_atom": 50}, "structure": {"cell": {"a": 12.069, "b": 14.922, "c": 7.32}, "sites": [["Y", "4a", 0, 0.0923, 0], ["Y", "8b", 0.1825, 0.4037, 0.108], ["In", "4a", 0, 0.2935, 0.6355], ["Te", "4a", 0, 0.2769, 0.2596], ["Te", "4a", 0, 0.4655, 0.8019], ["Te", "8b", 0.1641, 0.0391, 0.3008], ["Te", "8b", 0.1759, 0.2262, 0.8424]], "relaxed_in": "r²SCAN+rVV10", "before_relaxation": {"source": "a calculated one from the Alexandria database", "space_group": "Cmc2_1", "cell": {"a": 12.141, "b": 15.062, "c": 7.382}, "sites": [["Y", "4a", 0, 0.0921, 0], ["Y", "8b", 0.1827, 0.4035, 0.1073], ["In", "4a", 0, 0.2943, 0.6345], ["Te", "4a", 0, 0.2769, 0.2558], ["Te", "4a", 0, 0.4667, 0.8019], ["Te", "8b", 0.1642, 0.0379, 0.3001], ["Te", "8b", 0.1759, 0.2262, 0.8441]]}}, "notes_on_the_results": {"notes": ["Through its 7 Te, Y1 shares edges with 8 Y and 1 In, and corners with 2 Y and 1 In. Through its 7 Te, Y2 shares a face with 1 Y, edges with 5 Y and 1 In, and corners with 5 Y and 3 In. Through its 4 Te, In shares edges with 3 Y, and corners with 7 Y.", "No moments survive from a start with parallel spins.", "The band gap is indirect, from the zone-boundary point k = (0, 1, 0) to a point near k = (0, 0, 0.33). The least direct gap lies at the zone-boundary point k = (0, 1, 0). Here k is in the reciprocal axes of the conventional cell.", "Its band edges weren't searched for again with spin–orbit coupling, so its gap with that may be too wide."], "on_the_method": {"known_error": "On compounds with a large volume per atom in our tests, it missed measured formation enthalpies by 0.06 eV per atom and volumes by 1.7% on average. Its competing phases and elements may have used any of our builds. Put on one zero, their energies agreed within 0.13 meV per atom in nine of ten, but about one magnetic run in fifty ended in another state."}}, "run_times": {"relaxation_and_ground_state": ["The learned potential PET-MAD, first guess at the structure, which DFT may not use (20 atoms): 13 s on 4 vCPUs (AMD EPYC).", "r²SCAN+rVV10 single point, 2 runs (20 atoms): 17 s (54 k-points) and 24 s (3×3×3 k-mesh, spin-polarised) on 16 vCPUs (AMD EPYC).", "r²SCAN+rVV10 single point (20 atoms, 12 k-points): 26 s on 4 vCPUs (AMD EPYC).", "r²SCAN+rVV10 relaxation (20 atoms, 32 k-points, 6 steps): 28 s on 16 vCPUs (AMD EPYC).", "r²SCAN+rVV10 single point with band energies, 3 runs (20 atoms, 16 k-points): from 18 s (bands at 24 k-points) to 38 s (bands at 48 k-points) on 16 vCPUs, summing to 81 s.", "r²SCAN+rVV10+SOC single point with band energies (20 atoms, 12 k-points, bands at 11 k-points): 30 s on 16 vCPUs (AMD EPYC).", "Together these used 51 vCPU-minutes."]}}